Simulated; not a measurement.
{"formula": "Rb2TlCo2F7", "space_group": "Imm2", "property": "electric field gradients and quadrupole couplings", "method": {"name": "r²SCAN+U (U = 2.3 eV on Co)", "program": "dft", "known_error": "In our tests on 74 crystals, none a known magnet or with a U, 83 quadrupole couplings lay typically 10% from the measured ones, but small ones can be far off, and in four salts with nearly degenerate d orbitals Fe's Mössbauer splittings were mostly 1.6 to 3 times too large."}, "notes": ["The gradients are for atoms at rest. Vzz is the tensor's principal value of largest size. A coupling is the size of eQVzz/h, for the isotope's tabulated quadrupole moment Q (Stone, IAEA, INDC(NDS)-0833, 2021). A site's number counts its element's sites in the structure's order.", "Spin–orbit coupling is left out, which can move the gradients at and beside Tl. In our tests it moved some heavy elements' by next to nothing, and Bi's in Bi₂Se₃ by over half.", "We haven't compared a gradient at Tl with measurement, so the known error doesn't cover it.", "The gradients are those of the magnetic state, whose order, uneven filling of the orbitals or slight distortion can give a site a gradient or an asymmetry that the structure's symmetry forbids. Where it makes a site's atoms differ, the largest is given. An NQR line leaves out the hyperfine field of that order, which would split it.", "The remaining notes are on the crystal's structure and ground state.", "In our tests on five chlorides and bromides, the gap in r²SCAN with a U was up to 1.5 eV too narrow. We have tested no fluoride, whose gap may be several eV too narrow.", "r²SCAN+U can choose the wrong magnetic order, or give one to a crystal that really has none.", "With a U, an order of the d orbitals can distort a crystal far more than it really does."], "caution": "The crystal's structure or ground state is in some doubt; see the notes after the results.", "values": {"sites": {"Rb": {"Vzz_1e21_V_per_m2": -0.63, "asymmetry": 0.21, "isotope": "87Rb", "quadrupole_coupling_size_MHz": 2.04, "highest_NQR_line_MHz": 1.03}, "Tl": {"Vzz_1e21_V_per_m2": 0.56, "asymmetry": 0.06}, "Co": {"Vzz_1e21_V_per_m2": 9.28, "asymmetry": 0.18, "Vzz_axis": "at 55° to its shortest bond (to F)", "isotope": "59Co", "quadrupole_coupling_size_MHz": 94.2, "highest_NQR_line_MHz": 20.1}, "F1": {"Vzz_1e21_V_per_m2": 8.65, "asymmetry": 0.0}, "F2": {"Vzz_1e21_V_per_m2": 8.78, "asymmetry": 0.14}, "F3": {"Vzz_1e21_V_per_m2": 5.18, "asymmetry": 0.18}, "F4": {"Vzz_1e21_V_per_m2": 8.78, "asymmetry": 0.15}}}, "structure": {"cell": {"a": 4.136, "b": 21.992, "c": 4.137}, "sites": [["Rb", "4d", 0, 0.1851, 0], ["Tl", "2a", 0, 0, 0.0062], ["Co", "4d", 0, 0.4059, 0.0018], ["F", "2b", 0, 0.5, 0.997], ["F", "4d", 0, 0.0945, 0.5008], ["F", "4d", 0, 0.3137, 0.004], ["F", "4d", 0, 0.4054, 0.5016]], "relaxed_in": "r²SCAN+U (U = 2.3 eV on Co)", "starting_structure": "a calculated one from the Alexandria database"}, "ground_state": {"method": "r²SCAN+U", "program": "dft", "energy_above_hull_meV_per_atom": 18, "magnetic_order": "antiferromagnetic"}, "notes_on_the_results": {"notes": ["By Löwdin's projections, Co's d orbitals hold 7.19 electrons, and dxy + dx²−y² − (dxz + dyz)/2 − dz² is +0.35, with z along the axis of Vzz. These counts move charge from anions to cations, so they compare only between sites with like neighbours, and to about 0.03 electron. A positive imbalance makes Vzz more positive, but uneven p orbitals, which aren't counted, often outweigh it.", "The remaining notes are on the crystal's structure and ground state.", "The crystal's structure is within 0.1 Å of space group I4/mmm.", "The crystal's relaxation began in space group I4/mmm with 12 atoms in the primitive cell, and didn't keep that symmetry.", "The electrons with a U may settle in several states, and this is the lowest that a search found in this cell."]}, "run_times": {"this_property": ["r²SCAN+U single point with electric field gradients (24 atoms, 112 k-points, spin-polarised): 1.8 min on 16 vCPUs (AMD EPYC).", "r²SCAN+U single point (24 atoms, 112 k-points, spin-polarised): 4.5 min on 16 vCPUs (Intel Xeon).", "Together these used 1.7 vCPU-hours."]}}